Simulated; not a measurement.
{"formula": "Dy2(C5H2O4N2)2(SO4)·2H2O", "space_group": "C2/c", "property": "a calculation that gave no result", "of": {"calculation": "the study of a defect", "settings": {"put": "vacancy", "on": "Dy", "light": true}}, "method": {"name": "the study of a defect, for the crystal as relaxed in r²SCAN+rVV10", "program": "VASP 6.6.1"}, "notes": ["The remaining notes are on the crystal's structure and ground state.", "Dy is calculated as trivalent, with its 4f electrons held in the core, so their moment and levels are left out. Its PAW file is pslibrary's, regenerated with an added f projector that was set by agreement with VASP.", "The gap in r²SCAN+rVV10 is usually too narrow, but the 4f levels that are left out, above all Pr's and Tb's, can really lie inside a wide gap, and make the real one narrower still."], "structure": {"cell": {"a": 20.935, "b": 6.584, "c": 12.869, "beta": 108.91}, "sites": [["Dy", "8f", 0.1474, 0.0662, 0.2858], ["C", "8f", 0.0823, 0.4764, 0.0876], ["C", "8f", 0.1261, 0.3894, 0.9596], ["C", "8f", 0.1322, 0.2323, 0.0337], ["C", "8f", 0.1543, 0.4241, 0.8696], ["C", "8f", 0.1646, 0.0318, 0.0446], ["O", "8f", 0.0413, 0.1101, 0.6999], ["O", "8f", 0.0493, 0.1426, 0.333], ["O", "8f", 0.1599, 0.3958, 0.3424], ["O", "8f", 0.173, 0.2744, 0.8255], ["O", "8f", 0.169, 0.0627, 0.633], ["O", "8f", 0.186, 0.041, 0.4728], ["O", "8f", 0.2385, 0.4012, 0.6809], ["N", "8f", 0.0939, 0.4591, 0.4961], ["N", "8f", 0.1054, 0.2897, 0.1134], ["H", "8f", 0.058, 0.4297, 0.6327], ["H", "8f", 0.0795, 0.3244, 0.4563], ["H", "8f", 0.2203, 0.4089, 0.7416], ["H", "8f", 0.2154, 0.2785, 0.6426], ["S", "4e", 0, 0.013, 0.25]], "relaxed_in": "r²SCAN+rVV10", "starting_structure": "a measured one from the Crystallography Open Database"}, "ground_state": {"method": "r²SCAN+rVV10", "program": "our DFT code", "energy_above_hull_meV_per_atom": 103, "magnetic_order_without_4f_moments": "none"}, "notes_on_the_results": {"notes": ["It was stopped before it finished."]}, "run_times": {"this_calculation": ["Our DFT code, r²SCAN single point, 2 runs (78 atoms): 14 s (16 k-points) and 15 s (60 k-points) on 16 vCPUs.", "Our DFT code, r²SCAN single point with band energies, 3 runs (78 atoms): from 14 s (16 k-points, bands at 5 k-points) to 19 s (30 k-points, bands at 4 k-points) on 16 vCPUs, summing to 52 s.", "Our DFT code, HSE06 single point with band energies (78 atoms, 9 k-points, bands at 1 k-point): 4.7 min on 32 vCPUs (Intel Xeon).", "Our DFT code, r²SCAN DFPT Γ-point phonons, permittivity and Born charges with their ground state (78 atoms, 16 k-points): 2.7 h on 16 vCPUs (AMD EPYC).", "pydefect, finite-size charge corrections, 126 runs: 2 to 12 s each on 4 vCPUs, summing to 7.1 min."]}}